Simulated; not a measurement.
{"formula": "Ca2Mg3Pt2Sn", "space_group": "Cm", "property": "Mössbauer parameters", "of": {"nucleus": "119Sn"}, "method": {"name": "r²SCAN", "program": "dft", "known_error": "In our tests its isomer shifts missed 27 measured ones by 0.12 mm/s on average, and its splittings were typically a quarter off, and too large for tin(II)."}, "notes": ["The parameters are for atoms at rest. Velocities are for the γ ray of 23.87 keV. The splitting has the sign of eQVzz, for the excited level's tabulated quadrupole moment Q of −132 mb (Stone, IAEA, INDC(NDS)-0833, 2021).", "The isomer shift is against CaSnO₃ or SnO₂, from the density at the nucleus by a straight line that is fitted to the measured shifts of 27 sites. How well it ranks similar crystals hasn't been tested.", "Spin–orbit coupling is left out, which can move the gradients at and beside Pt and Sn. In our tests it moved some heavy elements' by next to nothing, and Bi's in Bi₂Se₃ by over half."], "structure": {"cell": {"a": 10.384, "b": 4.328, "c": 8.018, "beta": 90.78}, "sites": [["Ca", "2a", 0, 0, 0], ["Ca", "2a", 0.1193, 0, 0.5056], ["Mg", "2a", 0.3941, 0, 0.3115], ["Mg", "2a", 0.7162, 0, 0.8102], ["Mg", "2a", 0.7184, 0, 0.1948], ["Pt", "2a", 0.2845, 0, 0.0003], ["Pt", "2a", 0.8332, 0, 0.505], ["Sn", "2a", 0.414, 0, 0.699]], "relaxed_in": "r²SCAN", "starting_structure": "a calculated one from the Open Quantum Materials Database"}, "values": {"sites": {"Sn": {"isomer_shift_mm_per_s": 1.81, "quadrupole_splitting_mm_per_s": 0.23, "Vzz_1e21_V_per_m2": -2.72, "asymmetry": 0.48, "Vzz_axis": "along c (towards a neighbouring Mg)"}}}, "ground_state": {"method": "r²SCAN", "program": "dft", "energy_above_hull_meV_per_atom": 53, "magnetic_order": "none"}, "notes_on_the_results": {"notes": ["By Löwdin's projections, Sn's valence shell holds 1.56 s and 3.43 p electrons, of which the p orbital along the axis of Vzz holds 1.14 electrons, and the two across it 1.15 each on average. These counts move charge from anions to cations, so they compare only between sites with like neighbours, and to about 0.03 electron. In our tests an imbalance of under 0.2 electron followed the gradient poorly. In a few test crystals an s electron was worth about +3.6 mm/s of shift, and a p electron −0.4."]}, "run_times": {"this_property": ["r²SCAN single point with electric field gradients, 2 runs (8 atoms): 22 s (1,024 k-points) and 50 s (2,240 k-points) on 16 vCPUs (AMD EPYC).", "r²SCAN single point (8 atoms, 540 k-points): 18 s on 16 vCPUs (AMD EPYC).", "Together these used 24 vCPU-minutes."]}}